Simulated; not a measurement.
{"formula": "ZnMnBr4", "space_group": "R-3m", "property": "Bader charges", "method": {"name": "r²SCAN+U+rVV10 (U = 1.7 eV on Mn), with Bader's analysis of the density", "program": "our DFT code", "known_error": "In our tests on over 100 crystals, our DFT code's and VASP's mean charges of an element differed by 0.01 e in the median, and by about 0.3 e at most, in perchlorates, where our DFT code's match a calculation with all the electrons."}, "notes": ["Sites are numbered by element in the order of the structure's list, and are given only where an element's atoms differ by 0.05 e or more.", "A Bader charge is not an oxidation state: in a salt it's usually smaller, and in an alloy it also counts how the atoms share the space.", "Our own script averages the atoms' charges, and gives any maximum of the density on a bond between two like atoms of a non-metal or metalloid to those atoms.", "The remaining notes are on the crystal's structure and ground state.", "In our tests on five chlorides and bromides, the gap in r²SCAN with a U was up to 1.5 eV too narrow.", "r²SCAN+U+rVV10 can choose the wrong magnetic order, or give one to a crystal that really has none."], "caution": "The crystal's structure or ground state is in some doubt; see the notes after the results.", "values": {"mean_charges_e": {"Zn": 1.09, "Mn": 1.35, "Br": -0.61}, "charges_of_unlike_sites_e": {"Br1": -0.67, "Br2": -0.54}, "mean_basin_volumes_Å3": {"Zn": 11.6, "Mn": 11.9, "Br": 32.9}}, "structure": {"cell": {"a": 3.787, "c": 37.467}, "sites": [["Zn", "3a", 0, 0, 0], ["Mn", "3b", 0, 0, 0.5], ["Br", "6c", 0, 0, 0.208], ["Br", "6c", 0, 0, 0.3721]], "relaxed_in": "r²SCAN+U+rVV10 (U = 1.7 eV on Mn)", "starting_structure": "a calculated one, made by putting other elements into a structure from the Materials Project or the Crystallography Open Database and relaxing it with the learned potential PET-OMat"}, "ground_state": {"method": "r²SCAN+U+rVV10", "program": "our DFT code", "energy_above_hull_meV_per_atom": 25, "magnetic_order": "antiferromagnetic"}, "notes_on_the_results": {"notes": ["The remaining notes are on the crystal's structure and ground state.", "In its magnetic order, a distortion shifts atoms by up to 0.01 Å, which is averaged out in the structure that is given."]}, "run_times": {"this_property": ["Our DFT code, r²SCAN+U+rVV10 single point with Bader charges (24 atoms, 128 k-points, spin-polarised): 97 s on 16 vCPUs (Intel Xeon)."]}}